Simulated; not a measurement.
{"formula": "Sc2HfNi4Ge4", "space_group": "Immm", "property": "plasma frequency and Fermi velocity", "method": {"name": "r²SCAN", "program": "The DFT code and BoltzTraP2 26.3.1", "known_error": "In our tests on 28 metals, its plasma frequencies missed the measured ones by 13% in the median and were mostly too high, most of all in the magnets Fe and FeSn, at 1.7 and 2.6 times the measured."}, "notes": ["BoltzTraP2 interpolated the bands from 520 irreducible k-points. The sums over the Fermi surface are at 300 K, without spin–orbit coupling. The plasma frequency is Drude's, unscreened. All electrons are taken to have one mean free path λ, which isn't calculated. Correlations that make electrons heavier are left out."], "structure": {"cell": {"a": 3.881, "b": 6.534, "c": 12.837}, "sites": [["Sc", "4i", 0, 0, 0.3727], ["Hf", "2b", 0, 0.5, 0.5], ["Ni", "8l", 0, 0.1966, 0.1778], ["Ge", "4g", 0, 0.2993, 0], ["Ge", "4j", 0.5, 0, 0.2174]], "relaxed_in": "r²SCAN", "starting_structure": "a calculated one from the Open Quantum Materials Database"}, "values": {"plasma_frequency_eV": 2.7, "rms_fermi_velocity_1e5_m_per_s": 2.47, "resistivity_times_mean_free_path_1e-16_ohm_m2": 19.3, "lowest_plasma_frequency_eV": 2.29, "highest_plasma_frequency_eV": 3.04, "resistivity_times_mean_free_path_along_best_axis_1e-16_ohm_m2": 15.9, "resistivity_times_mean_free_path_along_worst_axis_1e-16_ohm_m2": 27.3}, "ground_state": {"method": "r²SCAN", "program": "dft", "energy_above_hull_meV_per_atom": 21, "magnetic_order": "none"}, "notes_on_the_results": {"notes": ["The plasma frequency is 3.04 eV along a, 2.71 along c and 2.29 along b, with a root mean square of 2.70. On their own k-mesh, these sums have 0.68 states per eV and atom at the Fermi level.", "The resistivity times λ is 15.9 × 10⁻¹⁶ Ω m² along c, 18.0 along a and 27.3 along b, with a harmonic mean of 19.3."]}, "run_times": {"this_property": ["r²SCAN single point with band energies, 5 runs (11 atoms, 288 k-points): from 11 s (bands at 77 k-points) to 28 s (bands at 320 k-points) on 16 vCPUs (AMD EPYC), summing to 94 s.", "BoltzTraP2, band interpolation and Boltzmann transport, 3 runs (11 atoms, 6 bands): from 3 s (77 irreducible k-points) to 6 s (520 irreducible k-points) on 4 vCPUs (AMD EPYC), summing to 13 s.", "Together these used 26 vCPU-minutes."]}}